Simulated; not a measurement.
{"formula": "ScMoF6", "space_group": "Fm-3m", "property": "dielectric response", "method": {"name": "r²SCAN+U (U = 2.7 eV on Mo) finite displacements for the vibrations and the Born charges, by forces and Berry phases, and HSE06 perturbation theory for the electronic permittivity, at 0 K, in its magnetic order and averaged over that order's domains", "program": "dft", "known_error": "In our tests of this method on magnetic insulators in which HSE06 gave a value, most of them with a U, the electronic permittivity was typically 5% from the measured one (12 crystals, whose mean errors reached 10%), and the static one typically 7% (15, many measured at room temperature, whose mean errors reached 21%), but no tested crystal had a moment on a 4d or 5d metal."}, "notes": ["Perturbation theory here doesn't take r²SCAN with spin, so the electronic permittivity is HSE06's, on the same structure.", "The indices and the reflectance, at normal incidence, hold well below the gap and above the vibrations, and the polarisability is by Clausius and Mossotti's relation.", "Tensors have x along a and y in the plane of a and b, and a Born tensor is that of the atom at its site's listed position, with a row for each direction of the field.", "The listed frequencies are harmonic, at Γ and transverse, with each degenerate set given once, and a negative one is imaginary. Stability away from Γ wasn't calculated.", "The remaining notes are on the crystal's structure and ground state.", "The gap in r²SCAN+U may be too narrow, but a U on Mo or W can also open a gap in a crystal that is really a metal.", "r²SCAN+U can choose the wrong magnetic order, or give one to a crystal that really has none."], "caution": "Some of these results are doubtful; see the notes after them.", "values": {"static_permittivity": null, "electronic_permittivity": 2.18, "ionic_permittivity": null, "refractive_index": 1.48, "principal_refractive_indices": [1.476, 1.476, 1.476], "birefringence": 0.0, "reflectance_below_the_gap": 0.037, "electronic_polarisability_Å3_per_formula_unit": 9.08, "static_permittivity_tensor": null, "electronic_permittivity_tensor": [[2.18, 0, 0], [0, 2.18, 0], [0, 0, 2.18]], "born_charges_e": [{"site": "Sc", "mean": 4.09}, {"site": "Mo", "mean": 3.5}, {"site": "F", "mean": -1.26, "tensor": [[-2.69, 0, 0], [0, -0.55, 0], [0, 0, -0.55]]}], "infrared_active_frequencies_cm-1": [218, 346, 491], "permittivity_that_each_adds": null, "other_optical_frequencies_cm-1": [-34, 164, 216, 517, 654], "highest_polar_longitudinal_frequency_cm-1": 670}, "structure": {"cell": {"a": 8.139}, "sites": [["Sc", "4a", 0, 0, 0], ["Mo", "4b", 0.5, 0.5, 0.5], ["F", "24e", 0.2471, 0, 0]], "relaxed_in": "r²SCAN+U (U = 2.7 eV on Mo)", "starting_structure": "a calculated one, made by putting other elements into a structure from the Materials Project or the Crystallography Open Database and relaxing it with the learned potential PET-OMat"}, "ground_state": {"method": "r²SCAN+U", "program": "dft", "energy_above_hull_meV_per_atom": 6, "magnetic_order": "antiferromagnetic"}, "notes_on_the_results": {"notes": ["The static permittivity is too unsure to count as a result. A vibration at Γ is imaginary, at 34i cm⁻¹, so in r²SCAN+U the crystal would distort, unless zero-point motion or heat holds it. The ions' response holds only at a minimum. Moving the atoms along the vibration at 34i cm⁻¹ would lower the space group to I4/m, R-3 or C2/m, or further, depending on how its components are combined. As calculated, the static permittivity would be 5.16.", "The lowest optical vibration's kinetic energy is 100% F, and the highest one's 100% F.", "The structure's symmetry forbids piezoelectricity.", "For comparison, the crystal was relaxed again and calculated wholly in PBEsol, with a U of 4.38 eV on Mo. Its volume there is 0.8% smaller. Its gap on the k-mesh is then 4.05 eV. That gives a mean electronic permittivity of 2.38 and a static one of 5.54, with the lowest vibration at 21i cm⁻¹. That relaxation, and any run in PBEsol with phonons or Berry phases, count in this record's times, but not in its values."]}, "run_times": {"this_property": ["r²SCAN+U finite-difference Γ-point phonons with their ground state (16 atoms, 36 k-points, spin-polarised): 66 s on 16 vCPUs (AMD EPYC).", "r²SCAN+U single point with Berry-phase polarisation, 10 runs (16 atoms, 48 k-points, spin-polarised): 12 to 29 s each on 4 vCPUs (AMD EPYC), summing to 4.0 min.", "r²SCAN+U single point with Berry-phase polarisation (16 atoms, 48 k-points, spin-polarised): 14 s on 16 vCPUs (AMD EPYC).", "HSE06 single point (16 atoms, 8 k-points, spin-polarised): 10 s on 16 vCPUs (AMD EPYC).", "HSE06 DFPT permittivity and Born charges with their ground state (16 atoms, 8 k-points, spin-polarised): 3.4 min on 16 vCPUs (AMD EPYC).", "PBEsol+U single point, 2 runs (16 atoms, spin-polarised): 9 s (36 k-points) and 15 s (150 k-points) on 4 vCPUs (AMD EPYC).", "PBEsol+U relaxation (16 atoms, 36 k-points, spin-polarised, 5 steps): 15 s on 4 vCPUs (AMD EPYC).", "PBEsol+U single point with band energies, 2 runs (16 atoms, 150 k-points, spin-polarised): 14 s (bands at 46 k-points) and 16 s (bands at 66 k-points) on 16 vCPUs (AMD EPYC).", "PBEsol+U single point with band energies (16 atoms, 150 k-points, bands at 18 k-points, spin-polarised): 21 s on 4 vCPUs (AMD EPYC).", "PBEsol+U DFPT Γ-point phonons, permittivity and Born charges with their ground state (16 atoms, 36 k-points, further k-points of its own for the field's response, spin-polarised): 36 s on 16 vCPUs (AMD EPYC).", "Together these used 1.9 vCPU-hours."]}}